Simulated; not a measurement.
{"formula": "La2Mg4RhAu", "space_group": "Amm2", "property": "Bader charges", "method": {"name": "r²SCAN, with Bader's analysis of the density", "program": "our DFT code", "known_error": "In our tests on over 100 crystals, our DFT code's and VASP's mean charges of an element differed by 0.01 e in the median, and by about 0.3 e at most, in perchlorates, where our DFT code's match a calculation with all the electrons."}, "notes": ["Sites are numbered by element in the order of the structure's list, and are given only where an element's atoms differ by 0.05 e or more.", "A Bader charge is not an oxidation state: in a salt it's usually smaller, and in an alloy it also counts how the atoms share the space.", "Our own script averages the atoms' charges, and gives any maximum of the density on a bond between two like atoms of a non-metal or metalloid to those atoms.", "Electrons between the atoms, as in an electride, count as an atom's unless the density has a maximum there.", "The values leave out spin–orbit coupling."], "values": {"mean_charges_e": {"La": 1.17, "Mg": 0.99, "Rh": -3.35, "Au": -2.94}, "charges_of_unlike_sites_e": {"La1": 1.11, "La2": 1.24, "Mg1": 1.12, "Mg2": 0.85}, "mean_basin_volumes_Å3": {"La": 26.8, "Mg": 12.7, "Rh": 44.1, "Au": 43.1}}, "structure": {"cell": {"a": 8.186, "b": 4.494, "c": 10.426}, "sites": [["La", "2a", 0, 0, 0], ["La", "2b", 0.5, 0, 0.1088], ["Mg", "4c", 0.1897, 0, 0.7059], ["Mg", "4c", 0.2965, 0, 0.3923], ["Rh", "2a", 0, 0, 0.2506], ["Au", "2b", 0.5, 0, 0.8211]], "relaxed_in": "r²SCAN", "starting_structure": "a calculated one from the Open Quantum Materials Database"}, "ground_state": {"method": "r²SCAN", "program": "our DFT code", "energy_above_hull_meV_per_atom": 0, "magnetic_order": "none"}, "run_times": {"this_property": ["Our DFT code, r²SCAN single point with Bader charges (8 atoms, 480 k-points): 41 s on 4 vCPUs (AMD EPYC)."]}}